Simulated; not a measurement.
{"formula": "Cu2(HF)2(HF2)F2", "space_group": "C2/c", "property": "electric field gradients and quadrupole couplings", "method": {"name": "r²SCAN+U (U = 3 eV on Cu)", "program": "dft", "known_error": "In our tests on 74 crystals, none a known magnet or with a U, 83 quadrupole couplings lay typically 10% from the measured ones, but small ones can be far off, and in four salts with nearly degenerate d orbitals Fe's Mössbauer splittings were mostly 1.6 to 3 times too large."}, "notes": ["The gradients are for atoms at rest. Vzz is the tensor's principal value of largest size. A coupling is the size of eQVzz/h, for the isotope's tabulated quadrupole moment Q (Stone, IAEA, INDC(NDS)-0833, 2021). A site's number counts its element's sites in the structure's order.", "The gradients are those of the magnetic state, whose order, uneven filling of the orbitals or slight distortion can give a site a gradient or an asymmetry that the structure's symmetry forbids. Where it makes a site's atoms differ, the largest is given. An NQR line leaves out the hyperfine field of that order, which would split it.", "Our tests had no ²H.", "The remaining notes are on the crystal's structure and ground state.", "In our tests on five chlorides and bromides, the gap in r²SCAN with a U was up to 1.5 eV too narrow. We have tested no fluoride, whose gap may be several eV too narrow.", "r²SCAN+U can choose the wrong magnetic order, or give one to a crystal that really has none."], "caution": "The crystal's structure or ground state is in some doubt; see the notes after the results.", "structure": {"cell": {"a": 9.904, "b": 5.72, "c": 10.063, "beta": 116.7}, "sites": [["Cu", "8f", 0.0772, 0.2465, 0.0031], ["H", "4e", 0, 0.478, 0.25], ["H", "8f", 0.1679, 0.0796, 0.7599], ["F", "8f", 0.0035, 0.4796, 0.3643], ["F", "8f", 0.1102, 0.0479, 0.6233], ["F", "8f", 0.2113, 0.1116, 0.8747]], "relaxed_in": "r²SCAN+U (U = 3 eV on Cu)", "starting_structure": "a calculated one from the Alexandria database"}, "values": {"sites": {"Cu": {"Vzz_1e21_V_per_m2": -9.96, "asymmetry": 0.31, "Vzz_axis": "at 86° to its shortest bond (to F)", "isotope": "63Cu", "quadrupole_coupling_size_MHz": 53.0, "highest_NQR_line_MHz": 26.9}, "H1": {"Vzz_1e21_V_per_m2": 0.95, "asymmetry": 0.11, "isotope": "2H", "quadrupole_coupling_size_MHz": 0.065, "highest_NQR_line_MHz": 0.051}, "H2": {"Vzz_1e21_V_per_m2": 1.28, "asymmetry": 0.04, "isotope": "2H", "quadrupole_coupling_size_MHz": 0.088, "highest_NQR_line_MHz": 0.067}, "F1": {"Vzz_1e21_V_per_m2": 11.4, "asymmetry": 0.79}, "F2": {"Vzz_1e21_V_per_m2": -9.28, "asymmetry": 0.41}, "F3": {"Vzz_1e21_V_per_m2": 14.0, "asymmetry": 0.5}}}, "ground_state": {"method": "r²SCAN+U", "program": "dft", "energy_above_hull_meV_per_atom": 66, "magnetic_order": "ferromagnetic", "kind_of_order_is_decided_in_this_method": false}, "notes_on_the_results": {"notes": ["By Löwdin's projections, Cu's d orbitals hold 9.55 electrons, and dxy + dx²−y² − (dxz + dyz)/2 − dz² is −0.41, with z along the axis of Vzz. These counts move charge from anions to cations, so they compare only between sites with like neighbours, and to about 0.03 electron. A positive imbalance makes Vzz more positive, but uneven p orbitals, which aren't counted, often outweigh it.", "The remaining notes are on the crystal's structure and ground state.", "The lowest calculated mixture of competing phases rests on the fitted energy of Cu, with which that metal's compounds are usually off by 0.1 eV for each of its atoms, and seldom by over 0.3. Alloys and other metal-rich compounds of Cu are left out in r²SCAN+U, and one of them might lower the mixture.", "The magnetic order is undecided, since the lowest states are too close to rank with confidence.", "The electrons with a U may settle in several states, and this is the lowest that a search found in this cell."]}, "run_times": {"this_property": ["r²SCAN+U single point with electric field gradients (22 atoms, 192 k-points, spin-polarised): 37 s on 16 vCPUs (Intel Xeon).", "r²SCAN+U single point (22 atoms, 192 k-points, spin-polarised): 41 s on 16 vCPUs (Intel Xeon).", "Together these used 21 vCPU-minutes."]}}